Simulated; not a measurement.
{"material": "amorphous SiO₂/largely crystalline HfO₂ with an oxide layer of 75% Pa and 25% In", "family": "dipole layers between amorphous silica and largely crystalline hafnia", "design": {"dopant": "In", "codopant": "Pa", "share": 75}, "added_cations_1e14_per_cm2": {"In": 1.81, "Pa": 5.44}, "method": "Learned potentials made this structure. NEP89 quenched the two films, and PET-MAD relaxed them, and then, with every mass set to 25 u, melted the middle of the stack at 5000 K, held it at 3200 K for 4.5 ps, cooled it to 1400 K in 9 ps and then to 100 K, and relaxed it. r²SCAN at 500 eV (PAW, Γ point, dipole correction) then relaxed it for up to 12 steps, towards 0.12 eV/Å. Atoms tagged 0 stayed where the potentials put them, and those tagged 2 moved as one body. The undoped stacks' and crystalline oxides' values were calculated beforehand in the DFT code, with the same PAW files. A threshold shift is the vacuum step of a blank, which is the same stack with a layer of HfO₂, less this stack's.", "check_against_measurements": "This method missed its check: for six elements, differences between mean shifts were 0.32 V off, where 0.25 was allowed and predicting no change gives 0.44. That supports a large change's direction, and not its size. The other quantities are unchecked. No measured shift was compared for In. No measured shift was compared for Pa.", "limits": "There is no silicon channel, gate metal or fixed charge, and the layer was put at the interface by hand. The potentials have no explicit long-range electrostatics. PET-MAD's energies favour large dipoles more than r²SCAN's do, so it probably exaggerates differences between layers. The slab's free faces can set its gap. The melt's height is fixed by an assumed volume for each oxide, which the added thickness mostly repeats.", "note": "This is one small glass. Its step scatters from glass to glass by 0.6 to 1.2 V, depending on the layer, so only the mean of many is a prediction. A state's shares are as the DFT code divides it among the atoms, and another division would give other shares.", "zero_of_the_shifts": "The blank only adds HfO₂ to HfO₂, which should shift nothing, yet its vacuum step lies 0.26 ± 0.05 V from that of the stack with no layer, for an unknown cause. So the zero of these shifts is unsure by about that much, and those from the blank were mostly more negative than the measured ones. This layer's mean shift is negative from the blank and positive from the stack with no layer, so the calculation doesn't show which way it moves a threshold.", "threshold_shift_of_all_cells_V": {"mean": -0.176, "standard_error": 0.06, "cells": 127, "mean_from_the_stack_with_no_layer": 0.085}, "r2SCAN": {"vacuum_step_hafnia_less_silica_eV": -1.673, "slab_gap_eV": 3.26, "highest_filled_state_shares": {"O": 0.9, "Si": 0.01, "Hf": 0.01, "Pa": 0.09, "In": 0.0}, "lowest_empty_state_shares": {"O": 0.11, "Si": 0.0, "Hf": 0.0, "Pa": 0.88, "In": 0.0}, "threshold_shift_V": -0.016, "largest_force_left_eV_per_angstrom": 0.106, "dopants": {"In": {"effective_coordination_number": 4.72, "oxygen_bond_angstrom": 2.102, "share_of_its_oxygens_on_Si": 0.11, "share_of_its_oxygens_on_Hf": 0.44}, "Pa": {"effective_coordination_number": 5.2, "oxygen_bond_angstrom": 2.175, "share_of_its_oxygens_on_Si": 0.17, "share_of_its_oxygens_on_Hf": 0.39}}, "Si_O_Si_bridges": 44, "oxygens_on_one_Si": 8, "O_O_bonds": 0}, "structure_from_the_learned_potentials": {"cell_angstrom": [10.5, 10.5, 30.0], "elements": "O O O O O O O O O Si O O Si Si O Si Si Si O O O O O O O Si O O O O O Si O O O O O O O O O O Si Si Si O Si O O O Si O O O Si Si O O Si Si Si O Si O Si Si O O Si O Si Si O Hf O O O O O O O Hf Hf O O O Hf Hf O Hf O O O Hf Hf O Hf O O O Hf O O O O O O Hf O O O O Hf O O Hf O Hf Hf O O O O Hf O Hf O O O O O Hf O Hf Hf O Hf Hf O Hf O Hf O O O O O Pa O O O O O O Pa Pa Pa Pa O O O O In Pa O O O In O O", "tags": "10010001001010111010110111011000110111100011001000000010111011111011000022212112122111212112221111111212121121222111112212211211122222122122212211111111111111111111111111", "positions_angstrom": [[2.612, 2.662, 10.376], [7.977, 2.748, 7.082], [0.426, 9.484, 7.664], [0.36, 0.187, 14.996], [2.584, 2.646, 5.955], [4.185, 0.449, 6.416], [9.515, 9.741, 5.478], [0.351, 6.463, 12.108], [2.039, 4.202, 7.981], [7.746, 1.691, 8.278], [0.139, 9.77, 12.394], [6.371, 1.012, 7.821], [2.631, 1.203, 9.682], [0.568, 9.525, 6.038], [5.814, 2.585, 16.876], [5.299, 5.129, 9.916], [1.827, 5.938, 11.654], [9.56, 9.828, 8.452], [6.436, 10.321, 10.498], [1.297, 8.131, 5.541], [8.644, 6.032, 10.39], [4.126, 0.637, 9.838], [8.597, 4.931, 5.841], [8.705, 8.118, 11.99], [7.545, 2.091, 9.858], [3.368, 3.41, 11.598], [0.085, 3.268, 6.453], [10.158, 8.002, 14.754], [5.593, 6.396, 10.885], [8.351, 9.051, 7.697], [9.152, 0.88, 8.282], [5.559, 10.349, 7.074], [3.915, 2.538, 12.854], [3.078, 6.908, 11.988], [2.138, 6.81, 7.716], [1.67, 0.286, 10.607], [9.661, 9.365, 9.962], [2.724, 3.937, 15.82], [5.328, 5.364, 16.336], [9.245, 4.48, 8.425], [2.243, 1.184, 8.107], [7.773, 6.522, 7.792], [9.19, 6.562, 11.839], [4.635, 7.392, 11.779], [9.147, 3.828, 6.916], [1.614, 5.299, 5.658], [5.397, 2.284, 13.499], [8.038, 7.598, 5.455], [1.598, 0.23, 5.705], [6.657, 4.666, 9.052], [1.607, 3.85, 6.463], [4.051, 5.562, 8.974], [10.165, 6.702, 6.821], [6.602, 9.758, 5.934], [7.176, 1.119, 11.124], [1.216, 6.734, 6.381], [1.521, 8.709, 16.884], [2.304, 4.48, 12.219], [5.049, 9.818, 9.856], [2.69, 1.112, 6.538], [6.151, 3.984, 15.943], [1.619, 5.78, 10.061], [9.315, 9.539, 11.523], [4.466, 8.7, 10.833], [1.462, 0.202, 12.227], [8.066, 5.465, 8.972], [4.736, 3.982, 10.913], [8.463, 0.392, 11.801], [8.619, 6.443, 6.419], [5.19, 9.317, 8.306], [2.451, 5.576, 8.729], [8.099, 9.102, 6.085], [5.53, 3.928, 22.728], [4.06, 7.429, 24.115], [2.764, 2.182, 24.49], [4.428, 4.119, 18.839], [5.206, 9.178, 24.54], [1.66, 5.663, 20.871], [9.164, 9.142, 17.23], [8.059, 3.93, 22.538], [1.618, 0.516, 18.911], [6.646, 5.678, 23.018], [1.396, 2.182, 23.015], [4.15, 9.383, 20.099], [6.922, 5.705, 20.926], [9.602, 3.83, 18.726], [1.397, 9.18, 23.013], [0.38, 5.542, 19.126], [10.458, 2.178, 24.542], [2.847, 0.363, 20.462], [2.029, 6.795, 18.662], [2.765, 9.183, 24.488], [2.763, 5.685, 24.489], [4.06, 0.429, 24.118], [8.337, 3.916, 20.449], [0.41, 5.624, 16.98], [3.052, 3.943, 20.397], [2.544, 9.786, 13.05], [5.822, 3.586, 14.385], [6.966, 4.058, 18.945], [5.794, 8.987, 18.986], [2.81, 7.43, 22.53], [1.706, 9.058, 20.804], [5.205, 5.678, 24.54], [7.74, 4.272, 16.101], [8.014, 5.682, 24.494], [6.565, 0.542, 18.771], [6.285, 0.528, 16.113], [0.28, 3.931, 22.728], [2.773, 0.596, 15.585], [0.281, 7.431, 22.727], [10.458, 9.18, 24.54], [9.311, 7.43, 24.12], [7.029, 9.498, 14.889], [4.539, 7.311, 18.788], [5.724, 2.457, 19.002], [1.348, 1.646, 12.93], [3.032, 7.387, 20.311], [4.059, 3.928, 24.118], [8.06, 0.43, 22.536], [9.352, 9.294, 20.439], [8.016, 2.182, 24.495], [8.061, 7.429, 22.536], [8.18, 0.512, 20.346], [0.538, 2.194, 17.06], [6.647, 2.181, 23.02], [4.209, 5.71, 20.749], [6.889, 9.213, 20.802], [8.158, 1.156, 15.996], [2.81, 0.431, 22.532], [5.532, 0.431, 22.728], [9.312, 0.429, 24.119], [0.281, 0.43, 22.724], [1.395, 5.682, 23.014], [5.682, 5.705, 19.314], [5.206, 2.179, 24.545], [6.648, 9.18, 23.018], [0.396, 2.208, 19.199], [5.534, 7.429, 22.727], [9.31, 3.93, 24.122], [8.015, 9.183, 24.493], [8.4, 7.422, 20.432], [2.807, 3.931, 22.534], [10.457, 5.681, 24.543], [4.11, 1.973, 20.128], [7.748, 6.902, 15.578], [10.325, 3.762, 14.904], [2.631, 5.803, 16.543], [1.638, 6.361, 14.807], [3.762, 7.669, 15.608], [9.845, 7.286, 18.969], [6.855, 2.229, 20.801], [6.419, 1.959, 12.267], [1.706, 3.899, 18.93], [9.876, 5.935, 14.967], [0.125, 9.284, 18.544], [5.932, 7.566, 15.318], [1.504, 2.132, 15.083], [9.432, 2.206, 20.747], [7.051, 7.348, 18.914], [8.682, 5.753, 13.129], [9.449, 5.589, 20.672], [9.042, 9.753, 15.264], [1.96, 9.078, 14.961], [5.307, 1.048, 14.508], [5.571, 9.333, 17.006], [5.33, 7.564, 13.22], [9.14, 2.906, 16.603], [9.441, 0.774, 18.76], [1.679, 2.209, 20.906]]}, "structure_after_r2SCAN": {"cell_angstrom": [10.5, 10.5, 30.0], "elements": "O O O O O O O O O Si O O Si Si O Si Si Si O O O O O O O Si O O O O O Si O O O O O O O O O O Si Si Si O Si O O O Si O O O Si Si O O Si Si Si O Si O Si Si O O Si O Si Si O Hf O O O O O O O Hf Hf O O O Hf Hf O Hf O O O Hf Hf O Hf O O O Hf O O O O O O Hf O O O O Hf O O Hf O Hf Hf O O O O Hf O Hf O O O O O Hf O Hf Hf O Hf Hf O Hf O Hf O O O O O Pa O O O O O O Pa Pa Pa Pa O O O O In Pa O O O In O O", "tags": "10010001001010111010110111011000110111100011001000000010111011111011000022212112122111212112221111111212121121222111112212211211122222122122212211111111111111111111111111", "positions_angstrom": [[2.556, 2.607, 10.357], [7.977, 2.748, 7.082], [0.426, 9.484, 7.664], [0.318, -0.026, 14.869], [2.584, 2.646, 5.955], [4.185, 0.449, 6.416], [9.515, 9.741, 5.478], [0.339, 6.392, 12.09], [2.039, 4.202, 7.981], [7.746, 1.691, 8.278], [0.178, 9.61, 12.312], [6.371, 1.012, 7.821], [2.65, 1.155, 9.666], [0.568, 9.525, 6.038], [5.763, 2.37, 16.712], [5.293, 5.096, 9.906], [1.817, 5.883, 11.631], [9.56, 9.828, 8.452], [6.472, 10.269, 10.483], [1.297, 8.131, 5.541], [8.644, 6.037, 10.369], [4.167, 0.65, 9.84], [8.597, 4.931, 5.841], [8.677, 8.061, 11.994], [7.565, 2.066, 9.865], [3.361, 3.342, 11.545], [0.085, 3.268, 6.453], [10.157, 7.804, 14.615], [5.566, 6.344, 10.906], [8.351, 9.051, 7.697], [9.152, 0.88, 8.282], [5.559, 10.349, 7.074], [3.896, 2.41, 12.757], [3.044, 6.883, 11.949], [2.138, 6.81, 7.716], [1.726, 0.16, 10.543], [9.638, 9.303, 9.941], [2.666, 3.694, 15.731], [5.28, 5.151, 16.369], [9.245, 4.48, 8.425], [2.243, 1.184, 8.107], [7.773, 6.522, 7.792], [9.191, 6.515, 11.815], [4.595, 7.37, 11.737], [9.147, 3.828, 6.916], [1.614, 5.299, 5.658], [5.365, 2.168, 13.419], [8.038, 7.598, 5.455], [1.598, 0.23, 5.705], [6.657, 4.666, 9.052], [1.607, 3.85, 6.463], [4.051, 5.562, 8.974], [10.165, 6.702, 6.821], [6.602, 9.758, 5.934], [7.216, 1.066, 11.107], [1.216, 6.734, 6.381], [1.441, 8.498, 16.758], [2.333, 4.437, 12.183], [5.065, 9.81, 9.851], [2.69, 1.112, 6.538], [6.096, 3.799, 15.86], [1.596, 5.747, 10.047], [9.311, 9.464, 11.498], [4.457, 8.681, 10.802], [1.504, 0.034, 12.15], [8.066, 5.465, 8.972], [4.723, 3.915, 10.857], [8.495, 0.331, 11.809], [8.619, 6.443, 6.419], [5.19, 9.317, 8.306], [2.451, 5.576, 8.729], [8.099, 9.102, 6.085], [5.366, 3.67, 22.509], [3.896, 7.17, 23.896], [2.6, 1.923, 24.271], [4.279, 3.841, 18.648], [5.042, 8.92, 24.322], [1.51, 5.407, 20.668], [9.099, 8.887, 17.059], [7.895, 3.671, 22.319], [1.502, 0.261, 18.704], [6.482, 5.42, 22.8], [1.231, 1.923, 22.796], [3.999, 9.124, 19.903], [6.765, 5.46, 20.696], [9.463, 3.566, 18.522], [1.233, 8.922, 22.794], [0.229, 5.285, 18.94], [10.294, 1.92, 24.323], [2.713, 0.114, 20.255], [1.896, 6.519, 18.48], [2.601, 8.925, 24.269], [2.599, 5.426, 24.27], [3.896, 0.17, 23.899], [8.185, 3.656, 20.244], [0.301, 5.39, 16.817], [2.903, 3.684, 20.195], [2.565, 9.604, 12.975], [5.721, 3.497, 14.297], [6.82, 3.792, 18.747], [5.638, 8.734, 18.795], [2.646, 7.172, 22.312], [1.536, 8.802, 20.564], [5.04, 5.419, 24.322], [7.689, 4.094, 15.949], [7.85, 5.423, 24.275], [6.432, 0.295, 18.505], [6.246, 0.322, 16.002], [0.116, 3.672, 22.51], [2.696, 0.324, 15.465], [0.117, 7.172, 22.509], [10.294, 8.922, 24.322], [9.146, 7.171, 23.902], [6.969, 9.275, 14.781], [4.387, 7.071, 18.573], [5.575, 2.195, 18.828], [1.353, 1.476, 12.862], [2.899, 7.128, 20.11], [3.894, 3.669, 23.9], [7.896, 0.172, 22.317], [9.181, 9.021, 20.26], [7.852, 1.923, 24.276], [7.897, 7.17, 22.317], [8.048, 0.244, 20.145], [0.426, 1.918, 16.904], [6.483, 1.922, 22.802], [4.064, 5.458, 20.519], [6.714, 8.97, 20.581], [8.107, 0.934, 15.815], [2.645, 0.172, 22.313], [5.368, 0.172, 22.51], [9.148, 0.17, 23.9], [0.117, 0.172, 22.506], [1.231, 5.423, 22.796], [5.53, 5.447, 19.064], [5.042, 1.92, 24.326], [6.484, 8.921, 22.799], [0.267, 1.939, 19.007], [5.37, 7.17, 22.508], [9.146, 3.671, 23.903], [7.851, 8.924, 24.274], [8.239, 7.152, 20.223], [2.643, 3.672, 22.315], [10.293, 5.422, 24.324], [3.961, 1.709, 19.942], [7.716, 6.689, 15.428], [10.261, 3.52, 14.788], [2.603, 5.588, 16.408], [1.552, 6.115, 14.727], [3.689, 7.345, 15.529], [9.727, 7.044, 18.822], [6.701, 1.955, 20.59], [6.44, 1.901, 12.236], [1.559, 3.645, 18.744], [9.793, 5.728, 14.882], [0.027, 9.016, 18.405], [5.896, 7.398, 15.24], [1.439, 1.911, 14.993], [9.279, 1.949, 20.542], [6.902, 7.106, 18.686], [8.67, 5.618, 13.043], [9.294, 5.32, 20.471], [8.999, 9.514, 15.092], [1.894, 8.857, 14.845], [5.296, 0.913, 14.406], [5.459, 9.073, 16.798], [5.266, 7.542, 13.189], [9.05, 2.682, 16.415], [9.354, 0.46, 18.602], [1.529, 1.946, 20.698]]}, "run_times": ["melt and quench of 2 cells with the learned potential PET-MAD, 64 runs (170 atoms): 4,447 to 6,312 s each on 4 vCPUs (AMD EPYC).", "r²SCAN relaxation, 128 runs (170 atoms): 335 to 3,341 s each on 16 vCPUs (AMD EPYC, Intel Xeon).", "HSE06 single point, 4 runs (170 atoms): 583 to 734 s each on 16 vCPUs (AMD EPYC)."]}